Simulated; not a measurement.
{"formula": "CeAu4Si2", "space_group": "Cmmm", "property": "surface energy and work function", "of": {"face": "(1 1 0)", "terminations": ["Au, with Ce at 0.73 Å beneath it as cut", "Au, with Si at 0.37 Å beneath it as cut"]}, "method": {"name": "r²SCAN on a slab", "program": "dft", "known_error": "In our r²SCAN tests on four faces of Fe and Ni, work functions were 0.25 to 1.0 eV too low, and Fe's mean surface energy matched measurement; other magnets' are untested."}, "notes": ["The slab was started in the crystal's magnetic order, and no other was tried at the face.", "Its f electrons can settle in other orbitals than the crystal's, which isn't checked directly. In our tests that moved a metal's surface energy by about 0.1 J/m², and made an oxide's far too high.", "The surface stress is rough: in our test on one face of a metal, it went from 0.8 to 1.9 N/m with the mesh and the thickness.", "The moments are sizes, for each element's outermost atoms, however deep those lie. Each is within a sphere whose radius is about 0.4 of its atom's shortest bond, so a change in that bond at the face changes the value by that alone.", "The cut breaks 25.4 Au–Au (3.01 to 3.10 Å), 12.7 Ce–Si (3.32 Å), 6.3 Au–Si (2.49 Å) and 6.3 Ce–Au (3.24 Å) bonds per nm², for the two new faces together.", "The slab's two sides differ, so its energy and stress are their means, and any pair of numbers is in the order of the terminations.", "The slab is bare and stoichiometric. A learned potential (PET-OMat) chose its cut and starting positions, from which r²SCAN relaxed it, with its middle held. A reconstruction may have been missed, and no other thickness was tried.", "The values leave out spin–orbit coupling.", "The remaining notes are on the crystal's structure and ground state.", "r²SCAN leaves the 4f electron of trivalent Ce at the Fermi level, which can make an insulator a metal. A partly filled 4f shell has several states in r²SCAN, and a calculation can end in one that is up to 0.1 eV per atom above the lowest.", "r²SCAN can give a metal moments that are too large, or that the real one lacks, and can choose the wrong order."], "caution": "Some of these results are doubtful; see the notes after them.", "values": {"mean_surface_energy_J_per_m2": 1.2, "work_function_eV": [3.85, 4.86], "mean_tensile_surface_stress_averaged_over_directions_N_per_m": 1.8, "outer_atoms_move_out_from_slab_middle_A": [{"Au": -0.18}, {"Au": -0.25}], "moment_within_spheres_of_topmost_atoms_μB": [{"Ce": 1.06}, {"Ce": 0.95}], "their_moment_within_spheres_in_the_crystal_μB": [{"Ce": 0.98}, {"Ce": 0.98}]}, "structure": {"cell": {"a": 4.385, "b": 13.661, "c": 4.396}, "sites": [["Ce", "2a", 0, 0, 0], ["Au", "4i", 0, 0.3253, 0], ["Au", "4j", 0, 0.1742, 0.5], ["Si", "4j", 0, 0.413, 0.5]], "relaxed_in": "r²SCAN", "starting_structure": "a calculated one from the Materials Project", "slab": {"atoms": 21, "thickness_A": 12.5, "surface_cell": {"a": 4.4, "b": 7.17, "gamma": 90.0}}}, "ground_state": {"method": "r²SCAN", "program": "dft", "energy_above_hull_meV_per_atom": 0, "magnetic_order": "ferromagnetic", "kind_of_order_is_decided_in_this_method": false}, "notes_on_the_results": {"notes": ["Those differ slightly, which adds to the error of any difference between the runs, and can by itself fail a check.", "Another cut of this face gives 1.15 J/m².", "The remaining notes are on the crystal's structure and ground state.", "The magnetic order is undecided, since the lowest states are too close to rank with confidence."]}, "run_times": {"this_property": ["The learned potential PET-OMat, first guess at the structure, which DFT may not use (7 atoms): 9 s on 4 vCPUs (AMD EPYC).", "The learned potential PET-OMat, screening and relaxations of candidate slabs, 3 runs (at most 96 atoms): from 55 s (1 face) to 5.2 min (13 faces) on 16 vCPUs (AMD EPYC), summing to 7.1 min.", "r²SCAN relaxation in a fixed cell, 2 runs (81 k-points, spin-polarised, cell with vacuum): 2.5 min (14 atoms, 5 steps) and 15 min (21 atoms, 6 steps) on 16 vCPUs (AMD EPYC).", "r²SCAN relaxation in a fixed cell, 3 runs (spin-polarised, cell with vacuum): from 45 min (21 atoms, 54 k-points, 6 steps) to 3.7 h (42 atoms, 30 k-points, 13 steps) on 32 vCPUs, summing to 6.0 h.", "r²SCAN single point, 3 runs (spin-polarised, cell with vacuum): from 1.7 min (14 atoms, 169 k-points) to 23 min (42 atoms, 52 k-points) on 16 vCPUs (AMD EPYC), summing to 44 min.", "r²SCAN single point, 2 runs (spin-polarised, cell with vacuum): 9.9 min (42 atoms, 56 k-points) and 18 min (21 atoms, 104 k-points) on 32 vCPUs (AMD EPYC).", "r²SCAN single point, 5 runs (spin-polarised): from 38 s (7 atoms, 1,690 k-points) to 84 s (14 atoms, 896 k-points) on 16 vCPUs (AMD EPYC), summing to 4.4 min.", "r²SCAN relaxation in a fixed cell, with its SCF unconverged, 3 runs (spin-polarised, cell with vacuum): from 15 min (42 atoms, 27 k-points) to 29 min (42 atoms, 30 k-points) on 16 vCPUs (AMD EPYC), summing to 71 min.", "r²SCAN single point, with its SCF unconverged (21 atoms, 104 k-points, spin-polarised, cell with vacuum): 20 min on 16 vCPUs (AMD EPYC).", "Together these used 250 vCPU-hours.", "These runs were for 5 cuts of its faces together."]}}